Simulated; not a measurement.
{"formula": "(VO)2(SeO3)3", "space_group": "P2_1/c", "property": "refractive index and optical absorption", "method": {"name": "r²SCAN by independent particles, moved to HSE06's gap, without excitons, local fields, phonons or spin–orbit coupling", "program": "dft", "known_error": "In our tests on 54 crystals with direct gaps over 1.2 eV, it missed the refractive index measured below the gap by 3% on average, while Abbe numbers were about a quarter too high, and absorption near the edge was often only half the measured."}, "notes": ["The onsets share the error of HSE06's gap. In our tests on 25 oxides of early transition metals to which it gave 2 to 4 eV, HSE06 missed the measured gap, mostly an edge of absorption, by 0.4 eV on average, and was usually too wide.", "Coordinates of k are in the reciprocal axes of the conventional cell.", "The remaining notes are on the crystal's structure and ground state.", "In our tests on thirteen oxides of pentavalent V, the gap in r²SCAN was from 13% narrower than the measured one to 30% wider, and more often wider."], "values": {"refractive_index_at_long_wavelengths": 2.09, "electronic_permittivity": 4.36, "refractive_index_at_589_nm": 2.18, "refractive_index_at_589_nm_by_polarisation": {"perpendicular to the bc plane": 2.14, "along c": 2.18, "along b": 2.21}, "birefringence_at_long_wavelengths": 0.052, "birefringence_at_589_nm": 0.064, "abbe_number": 15, "onset_of_direct_absorption_at_1_per_μm_eV": 3.42, "onset_above_band_gap_eV": 0.09, "onset_of_direct_absorption_at_10_per_μm_eV": 3.59, "direct_absorption_at_589_nm_per_μm": 0, "efficiency_of_an_ideal_solar_cell_0.5_μm_thick_by_direct_absorption_percent": 1.6}, "structure": {"cell": {"a": 15.101, "b": 6.348, "c": 9.246, "beta": 93.2}, "sites": [["V", "4e", 0.0867, 0.0176, 0.3583], ["V", "4e", 0.3406, 0.5516, 0.6494], ["Se", "4e", 0.1167, 0.5093, 0.2857], ["Se", "4e", 0.2995, 0.1356, 0.4634], ["Se", "4e", 0.447, 0.645, 0.3646], ["O", "4e", 0.0394, 0.5103, 0.1387], ["O", "4e", 0.0755, 0.1841, 0.8905], ["O", "4e", 0.0847, 0.7173, 0.3859], ["O", "4e", 0.109, 0.0274, 0.1962], ["O", "4e", 0.1955, 0.0256, 0.4661], ["O", "4e", 0.2742, 0.1078, 0.0057], ["O", "4e", 0.2739, 0.7224, 0.7031], ["O", "4e", 0.3113, 0.1767, 0.283], ["O", "4e", 0.385, 0.727, 0.5065], ["O", "4e", 0.4387, 0.6121, 0.7766], ["O", "4e", 0.449, 0.1678, 0.0663]], "relaxed_in": "r²SCAN", "starting_structure": "a calculated one from the Materials Project"}, "ground_state": {"method": "r²SCAN", "program": "dft", "energy_above_hull_meV_per_atom": 0, "magnetic_order": "none"}, "notes_on_the_results": {"notes": ["Every transition is moved up by 1.13 eV, which makes the least direct gap 3.35 eV, as in HSE06. The band gap in HSE06 is 3.33 eV, and without phonons nothing is absorbed between the two.", "The transition across r²SCAN's least direct gap, at a point near k = (0.39, 0.45, −0.03), is forbidden or nearly so: its Kane energy 2|p|²/m is under 0.01 eV. The first transition at that point whose mean Kane energy is 1 eV or more lies 2.53 eV higher.", "The polarisations' onsets lie close together: their spread, from where one reaches 1 per μm to where all do, is 0.07 eV.", "Up to 10 eV, the mean ε₂, smoothed by 0.1 eV, has peaks of 3.5 at 4.8 eV and 5.9 at 8.0 eV."]}, "run_times": {"this_property": ["HSE06 single point with band energies (64 atoms, 12 k-points, bands at 9 k-points): 1.8 min on 32 vCPUs (Intel Xeon).", "r²SCAN single point with independent-particle optics (64 atoms, 24 k-points, 12-point k-mesh for the optics, 509 bands, k·p interpolation between the k-points): 89 s on 16 vCPUs (AMD EPYC).", "r²SCAN single point with independent-particle optics (64 atoms, 24 k-points, 1 k-point for the optics, 130 empty bands): 55 s on 16 vCPUs (AMD EPYC).", "Together these used 97 vCPU-minutes."]}}